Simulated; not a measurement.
{"formula": "Mg14ZnFeO16", "space_group": "P4/mmm", "property": "orbital make-up of the electronic states", "method": {"name": "r²SCAN+U (U = 2.5 eV on Fe), with Löwdin's projections of the states", "program": "our DFT code", "known_error": "In our tests on eleven compounds of Cr to Ni, VASP's U, which acts on other orbitals than our DFT code's, gave the d states 1 to 9 points more of the valence edge, in one made the lowest empty state another band's, and moved the d states' centre up by up to 0.4 eV and the anion's p down by up to 0.6 in the five where those were compared, while another choice of orbitals often changes a share by 10 to 60% of itself."}, "notes": ["Our DFT code projects the states on free atoms' orbitals, made orthogonal by Löwdin's method, and our own script averages over energy, so counts and shares are approximate.", "A shell's centre is the mean energy of the middle 80% of its filled states, over all its element's atoms, and its marks are the means around their 10% and 90% points. Its count includes its share of the bonds, so a formally empty shell has one too.", "What a shell has below the lowest energy that is counted, as in the 2s bands of N, O and F, is left out, so its count can be short.", "In our tests against measurement (in arXiv:1505.05245 and arXiv:2007.11150), r²SCAN put the d states of Zn and Cd 1.6 to 3.2 eV too high.", "Energies are from the valence-band top, and states are counted down to −12 eV, or −17 for Zn 3d. A shell may have gaps between its marks, so its centre is a mean and needn't be a level. Weight in a distant band can pull a mark far out, and the centre too.", "The U lowers the filled states of the shell that it acts on and raises the empty ones, so these figures depend on its size.", "The shares of the highest filled and the lowest empty state are means over any states that are degenerate with them. Those within 0.3 eV can differ, since a flatter band nearby can outweigh that state.", "The rest of the states lies in shells that aren't named, such as most elements' outer s, or in no orbital, as between the atoms. At the lowest empty state it is so large that the named shells are a poor description. Most metals' empty p shells aren't projected on, so their neighbours' counts and shares take in part of that weight.", "The remaining notes are on the crystal's structure and ground state.", "In our tests on oxides, the gap in r²SCAN with a U missed measured ones by 0.5 eV on average, and was about as often too wide as too narrow.", "r²SCAN+U can choose the wrong magnetic order, or give one to a crystal that really has none."], "caution": "The crystal's structure or ground state is in some doubt; see the notes after the results.", "values": {"filled_shells": {"Zn 3d": {"electrons_per_atom": 9.9, "centre_eV": -5.86, "lower_mark_eV": -6.6, "upper_mark_eV": -3.6}, "Fe 3d": {"electrons_per_atom": 6.2, "centre_eV": -3.36, "lower_mark_eV": -6.2, "upper_mark_eV": -0.2}, "O 2p": {"electrons_per_atom": 5.5, "centre_eV": -3.83, "lower_mark_eV": -6.0, "upper_mark_eV": -2.4}}, "shares_within_0.3_eV_of_the_valence_band_top_percent": {"Fe 3d": 86, "O 2p": 12, "the rest": 1}, "shares_within_0.3_eV_of_the_conduction_band_bottom_percent": {"Fe 3d": 90, "O 2p": 4, "the rest": 5}, "shares_of_the_highest_filled_state_percent": {"Fe 3d": 86, "O 2p": 13, "the rest": 1}, "shares_of_the_lowest_empty_state_percent": {"O 2p": 2, "the rest": 98}}, "structure": {"cell": {"a": 8.453, "c": 4.204}, "sites": [["Mg", "2e", 0, 0.5, 0.5], ["Mg", "4k", 0.25, 0.25, 0.5], ["Mg", "4l", 0.2496, 0, 0], ["Mg", "4n", 0.2472, 0.5, 0], ["Zn", "1b", 0, 0, 0.5], ["Fe", "1d", 0.5, 0.5, 0.5], ["O", "1a", 0, 0, 0], ["O", "1c", 0.5, 0.5, 0], ["O", "2f", 0, 0.5, 0], ["O", "4j", 0.2502, 0.2502, 0], ["O", "4m", 0.2523, 0, 0.5], ["O", "4o", 0.244, 0.5, 0.5]], "relaxed_in": "r²SCAN+U (U = 2.5 eV on Fe)", "starting_structure": "a calculated one from the Materials Project"}, "ground_state": {"method": "r²SCAN+U", "program": "our DFT code", "energy_above_hull_meV_per_atom": 10, "magnetic_order": "antiferromagnetic"}, "notes_on_the_results": {"notes": ["The remaining notes are on the crystal's structure and ground state.", "The lowest calculated mixture of competing phases rests on the fitted energy of Fe, with which that metal's compounds are usually off by 0.1 eV for each of its atoms, and seldom by over 0.3. Alloys and other metal-rich compounds of Fe are left out in r²SCAN+U, and one of them might lower the mixture.", "The electrons with a U may settle in several states, and this is the lowest that a search found in this cell."]}, "run_times": {"this_property": ["Our DFT code, r²SCAN+U single point with density of states (64 atoms, 3×3×3 k-mesh, 7×7×7 k-mesh for the density of states, spin-polarised): 1.8 min on 16 vCPUs (AMD EPYC)."]}}